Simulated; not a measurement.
{"formula": "CaY2BiO6", "space_group": "R3", "property": "altermagnetism and spin splitting", "method": {"name": "r²SCAN", "program": "dft", "known_error": "Its classing of a given order agreed with a second analysis for all 137 antiferromagnets in our tests, so it is as sure as the calculated order and structure."}, "notes": ["These values belong to the calculated collinear order, which may well not be the real one, and another order would have others.", "The values leave out spin–orbit coupling.", "The remaining notes are on the crystal's structure and ground state.", "r²SCAN can choose the wrong magnetic order, or give one to a crystal that really has none."], "caution": "The crystal's structure or ground state is in some doubt; see the notes after the results.", "structure": {"cell": {"a": 5.832, "c": 15.132}, "sites": [["Ca", "3a", 0, 0, 0], ["Y", "3a", 0, 0, 0.2194], ["Y", "3a", 0, 0, 0.7198], ["Bi", "3a", 0, 0, 0.5071], ["O", "9b", 0.0399, 0.3679, 0.7813], ["O", "9b", 0.0571, 0.6802, 0.2772]], "relaxed_in": "r²SCAN", "starting_structure": "a calculated one from the Alexandria database"}, "values": {"is_altermagnet": false, "largest_spin_moment_within_a_sphere_μB": 0.18}, "ground_state": {"method": "r²SCAN", "program": "dft", "energy_above_hull_meV_per_atom": 79, "magnetic_order": "antiferromagnetic", "kind_of_order_is_decided_in_this_method": false}, "notes_on_the_results": {"notes": ["In the calculated order, spins are parallel out to 3.87 Å, and opposed in all of the Bi–O1 pairs at 4.62 Å and in none at 5.03 Å. An element's sites are numbered as they come in the structure. The real crystal's pattern can be another.", "It isn't an altermagnet, since a translation takes one spin's atoms to the other's, which makes the two spins' bands the same at every k-point. None of the orders that were searched is one.", "The remaining notes are on the crystal's structure and ground state.", "The magnetic order is undecided, since the lowest states are too close to rank with confidence.", "The gap depends on the order: in r²SCAN and on the same k-points, another state, with a net moment of 1.0 μB per formula unit, has a gap that is 0.35 eV narrower.", "Where a spin is spread over several atoms, as here, the gap in r²SCAN was typically about half of HSE06's in our tests.", "By the formula's charges, its Bi has a partly filled s shell, so in the real crystal those ions may split into two valences, and have no moments. In our tests the lowest forms of BaBiO₃, SrBiO₃ and BiO₂ had two Bi sites and no moments."]}}